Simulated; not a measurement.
{"formula": "K2PaMoO6", "space_group": "I4/mmm", "property": "band gap", "method": {"name": "HSE06, without phonons or spin–orbit coupling", "program": "dft", "known_error": "In our one test on a magnet of a 4d or 5d metal HSE06's gap was about 2 eV wider than the measured one, and in 44 magnetic insulators of 3d metals it missed by 0.7 eV on average."}, "notes": ["Whether the gap is direct is judged in the zone of the magnetic cell, which is twice as large as the crystal's primitive cell and folds its bands.", "Spin–orbit coupling, which is left out, may narrow this gap, as it does those of UO₃'s forms by 0.4 to 1.0 eV (Wei et al., 2025).", "Without it, HSE06's gaps for four of those are 0.3 to 1.3 eV wider than the measured ones.", "An atomic sphere holds only a third to three quarters of a 4d or 5d ion's spin.", "The remaining notes are on the crystal's structure and ground state.", "Few compounds of Pa have been made, so a missing competing phase is likelier than usual.", "r²SCAN can choose the wrong magnetic order, or give one to a crystal that really has none."], "caution": "Some of these results are doubtful; see the notes after them.", "structure": {"cell": {"a": 5.874, "c": 8.343}, "sites": [["K", "4d", 0, 0.5, 0.25], ["Pa", "2a", 0, 0, 0], ["Mo", "2b", 0, 0, 0.5], ["O", "4e", 0, 0, 0.2746], ["O", "8h", 0.2562, 0.2562, 0]], "relaxed_in": "r²SCAN", "starting_structure": "a calculated one from the Alexandria database"}, "values": {"band_gap_eV": 1.52, "gap_type": "direct", "least_direct_gap_eV": 1.52, "band_gap_with_spin_orbit_eV": null, "sizes_of_the_largest_moments_within_atomic_spheres_μB": {"Mo": 0.48}}, "ground_state": {"method": "r²SCAN", "program": "dft", "energy_above_hull_meV_per_atom": 71, "band_gap_eV": 0.3, "band_gap_with_spin_orbit_eV": 0.29, "magnetic_order": "antiferromagnetic"}, "notes_on_the_results": {"notes": ["HSE06 can hold up moments and open a false gap in a compound of a 4d or 5d metal that is really a metal, as many ruthenates and molybdates are.", "HSE06 with spin–orbit coupling isn't set up here for magnets. The change that the coupling makes in r²SCAN would leave a gap of 1.51 eV, but what it does to this partly filled shell there needn't hold in HSE06.", "The remaining notes are on the crystal's structure and ground state.", "Against the structure on which the magnetic orders were first compared, the lowest one's relaxation shifts atoms by up to 0.07 Å."]}, "run_times": {"this_property": ["HSE06 single point with band energies (20 atoms, 32 k-points, bands at 4 k-points, spin-polarised): 4.9 min on 16 vCPUs (Intel Xeon)."]}}